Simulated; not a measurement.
{"formula": "Y3Pd4Ga2", "space_group": "C2/m", "property": "Bader charges", "method": {"name": "r²SCAN, with Bader's analysis of the density", "program": "our DFT code", "known_error": "In our tests on over 100 crystals, our DFT code's and VASP's mean charges of an element differed by 0.01 e in the median, and by about 0.3 e at most, in perchlorates, where our DFT code's match a calculation with all the electrons."}, "notes": ["Sites are numbered by element in the order of the structure's list, and are given only where an element's atoms differ by 0.05 e or more.", "A Bader charge is not an oxidation state: in a salt it's usually smaller, and in an alloy it also counts how the atoms share the space.", "Our own script averages the atoms' charges, and gives any maximum of the density on a bond between two like atoms of a non-metal or metalloid to those atoms.", "Electrons between the atoms, as in an electride, count as an atom's unless the density has a maximum there."], "values": {"mean_charges_e": {"Y": 1.73, "Pd": -1.24, "Ga": -0.12}, "charges_of_unlike_sites_e": {"Y1": 1.79, "Y2": 1.71}, "mean_basin_volumes_Å3": {"Y": 15.6, "Pd": 24.3, "Ga": 17.8}}, "structure": {"cell": {"a": 10.512, "b": 4.353, "c": 8.602, "beta": 114.32}, "sites": [["Y", "2a", 0, 0, 0], ["Y", "4i", 0.3604, 0, 0.3075], ["Pd", "4i", 0.0885, 0, 0.4131], ["Pd", "4i", 0.2808, 0, 0.9272], ["Ga", "4i", 0.3422, 0, 0.6738]], "relaxed_in": "r²SCAN", "starting_structure": "a calculated one from the Alexandria database"}, "ground_state": {"method": "r²SCAN", "program": "our DFT code", "energy_above_hull_meV_per_atom": 43, "magnetic_order": "none"}, "run_times": {"this_property": ["Our DFT code, r²SCAN single point with Bader charges (9 atoms, 540 k-points): 14 s on 16 vCPUs (AMD EPYC)."]}}